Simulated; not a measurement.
{"formula": "CuZn7", "space_group": "Fm-3m", "property": "optical response and colour of a metal", "method": {"name": "r²SCAN", "program": "dft", "known_error": "In our tests on 21 metals, its reflectance near 633 nm missed the measured one by 4 percentage points in the median, but by 19 to 28 in copper, TiN and AuAl₂, and in an earlier test by 38 in VN."}, "notes": ["The spectrum is that of independent particles, without local fields or spin–orbit coupling. The free electrons' damping isn't calculated, but taken as 0.1 eV. The transitions between bands are smeared by 0.1 eV, and their lifetimes, which would smooth peaks and dips, are left out.", "A reflectance is a flat surface's at normal incidence, and the colour is that of its mirror reflection in daylight. They and ε are means over polarisations. The film is free-standing and has that mean ε, and the sunlight is AM1.5G. The sphere is far smaller than the wavelength, and a value for a range is a mean over photon energy.", "The lowest plasmon is taken as the first energy at which ε₁ rises through zero with an ε₂ under 2, or under 5 if that zero is sharp. The strongest peak of energy loss can lie far higher. Over 8 eV ε₁ often grazes zero, so the plasmon can be many eV wide, and another zero could have counted. Its energy hasn't been tested against measurement."], "structure": {"cell": {"a": 7.587}, "sites": [["Cu", "4a", 0, 0, 0], ["Zn", "4b", 0.5, 0.5, 0.5], ["Zn", "24d", 0, 0.25, 0.25]], "relaxed_in": "r²SCAN", "starting_structure": "a calculated one from the Alexandria database"}, "values": {"unscreened_plasma_energy_of_free_electrons_eV": 9.63, "lowest_plasmon_eV": 12.07, "interband_onset_eV": null, "reflectance_percent": {"450 nm": 85, "550 nm": 88, "633 nm": 89, "650 nm": 89}, "permittivity_at_633_nm": {"ε1": -37, "ε2": 15}, "interband_ε2": {"0.5 eV": 26, "0.75 eV": 37, "1 eV": 62, "1.25 eV": 49, "1.5 eV": 33, "2 eV": 13, "3 eV": 5.0, "5 eV": 3.3}, "plasmonic_quality_−ε1/ε2_at_633_nm": 2.5, "colour_CIELAB": {"L*": 95, "a*": -1, "b*": 2, "C*": 3}, "sunlight_absorbed_by_an_opaque_piece_percent": 13, "daylight_through_a_10_nm_film_percent": 18, "absorption_of_a_small_sphere_in_water_um2_per_um3": {"400 to 700 nm": 7.1, "700 to 1350 nm": 1.1}, "mean_interband_ε2_from_800_to_2500_nm": 44}, "ground_state": {"method": "r²SCAN", "program": "dft", "energy_above_hull_meV_per_atom": 55, "magnetic_order": "none"}, "notes_on_the_results": {"notes": ["With the transitions between bands, the lowest plasmon lies at 12.07 eV, where the mean ε₁ rises through zero and ε₂, with the free electrons' part, is 0.90.", "Up to 8 eV, the mean ε₂ of the transitions between bands has local peaks of 62 at 1.0 eV and 11 at 3.7 eV. It is already over 1 at 0.3 eV, the lowest energy that is looked at, so no onset is given. A clear window, in which it stays under 1 just above the plasmon, is looked for only where the plasmon lies under 5 eV.", "Between 0.5 and 5 eV, a small sphere of it in water absorbs with its most prominent peak at 3.29 eV, where its cross-section for each volume is 43 μm² per μm³ and ε is −6.7 + 6.7i. By 5 eV that cross-section has risen further, to 77. The sphere's plasmon needs ε₁ near −3.5 and a small ε₂.", "The remaining notes are on the crystal's structure and ground state.", "The crystal lies 55 meV per atom above another structure of this formula, one from Alexandria in space group P-6m2."]}, "run_times": {"this_property": ["r²SCAN single point with independent-particle optics (8 atoms, 8×8×8 k-mesh, 91 bands, k·p interpolation between the k-points): 39 s on 4 vCPUs (Intel Xeon)."]}}